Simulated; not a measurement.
{"formula": "NdYCrN4", "space_group": "P2_1/m", "property": "effective masses", "method": {"name": "r²SCAN without spin–orbit coupling or phonons, as the bare bands' conductivity masses, averaged over each edge's carriers at 300 K", "program": "Our DFT code and BoltzTraP2 26.3.1", "known_error": "We have no test on the edges of a gap that may lie between d levels, whose masses depend strongly on the functional."}, "notes": ["A carrier's mass is the harmonic mean over directions.", "The distance to the next band is the least at one k-point, among the states within 0.1 eV of the edge.", "Real 4f levels, which are left out, can lie within the gap, and then take the place of a band edge.", "Coordinates of k are in the reciprocal axes of the conventional cell.", "The remaining notes are on the crystal's structure and ground state.", "Nd is calculated as trivalent, with its 4f electrons held in the core, so their moment and levels are left out. Its PAW file is pslibrary's, regenerated with an added f projector that was set by agreement with VASP.", "The gap in r²SCAN is typically 20 to 30% too narrow, by our tests."], "caution": "Some of these results are doubtful; see the notes after them.", "values": {"electron_mass_mₑ": 1.6, "electron_masses_by_direction_mₑ": {"along b": 1.0, "at 5° from c": 1.3, "at 5° from the normal to the bc plane": 6.2}, "electron_density_of_states_mass_mₑ": 2.9, "effective_density_of_conduction_states_at_300_K_per_cm3": 1.2e+20, "conduction_bottom_at": "near k = (0.11, 0, −0.01)", "distance_to_the_next_conduction_band_eV": 0.33, "hole_mass_mₑ": 1.6, "hole_masses_by_direction_mₑ": {"along b": 0.69, "at 7° from a": 3.5, "at 7° from the normal to the ab plane": 5.3}, "hole_density_of_states_mass_mₑ": 3.0, "effective_density_of_valence_states_at_300_K_per_cm3": 1.3e+20, "valence_top_at": "zone-boundary point k = (0.5, 0, 0)", "distance_to_the_next_valence_band_eV": 0.4}, "structure": {"cell": {"a": 5.548, "b": 5.466, "c": 6.803, "beta": 108.27}, "sites": [["Nd", "2e", 0.2207, 0.25, 0.4332], ["Y", "2e", 0.294, 0.25, 0.9613], ["Cr", "2e", 0.7395, 0.25, 0.8073], ["N", "2e", 0.9127, 0.25, 0.0606], ["N", "2e", 0.9395, 0.25, 0.6558], ["N", "4f", 0.4679, 0.5057, 0.2471]], "relaxed_in": "r²SCAN", "starting_structure": "a calculated one from the Alexandria database"}, "ground_state": {"method": "r²SCAN", "program": "our DFT code", "energy_above_hull_meV_per_atom": 40, "magnetic_order_without_4f_moments": "none"}, "notes_on_the_results": {"notes": ["HSE06 puts the conduction bottom near k = (0.25, 0, 0), so the electrons' masses may differ from these."]}, "run_times": {"this_property": ["Our DFT code, r²SCAN single point with band energies, 5 runs (14 atoms, 60 k-points): from 4 s (bands at 78 k-points) to 8 s (bands at 320 k-points) on 16 vCPUs (AMD EPYC), summing to 31 s.", "Our DFT code, r²SCAN single point with band energies (14 atoms, 60 k-points, bands at 2 k-points): 5 s on 4 vCPUs (AMD EPYC).", "BoltzTraP2, band interpolation and Boltzmann transport (14 atoms, 4 bands, 587 irreducible k-points): 5 s on 4 vCPUs (AMD EPYC).", "Together these used 8.9 vCPU-minutes."]}}